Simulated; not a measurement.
{"formula": "In4Ti3Br12", "space_group": "Cm", "property": "band gap and magnetic moments under pressure", "method": {"name": "r²SCAN+U+rVV10 (U = 1.4 eV on Ti), from cells of slightly less and more volume with the shape and atoms relaxed, at 0 K", "program": "dft", "known_error": "In our tests of r²SCAN on nine mostly stiff crystals without moments, the gap's dE/d ln V was on average 1.0 eV from the measured one and its dE/dP 7 meV per GPa, though a soft crystal's error per GPa can be many times that, and those tests say nothing of a magnet's slopes."}, "notes": ["The remaining notes are on the crystal's structure and ground state.", "In our tests on five chlorides and bromides, the gap in r²SCAN with a U was up to 1.5 eV too narrow.", "r²SCAN+U+rVV10 can choose the wrong magnetic order, or give one to a crystal that really has none.", "With a U, an order of the d orbitals can distort a crystal far more than it really does."], "caution": "Some of these results are doubtful; see the notes after them.", "structure": {"cell": {"a": 12.755, "b": 7.373, "c": 13.015, "beta": 107.67}, "sites": [["In", "2a", 0, 0, 0], ["In", "2a", 0.1678, 0, 0.592], ["In", "2a", 0.3661, 0, 0.2168], ["In", "2a", 0.5978, 0, 0.8242], ["Ti", "2a", 0.6683, 0, 0.1543], ["Ti", "2a", 0.7545, 0, 0.4025], ["Ti", "2a", 0.8483, 0, 0.6638], ["Br", "2a", 0.0516, 0, 0.7786], ["Br", "2a", 0.4691, 0, 0.0314], ["Br", "2a", 0.6409, 0, 0.5419], ["Br", "2a", 0.8754, 0, 0.2713], ["Br", "4b", 0.128, 0.2511, 0.2809], ["Br", "4b", 0.2121, 0.2516, 0.0292], ["Br", "4b", 0.3056, 0.252, 0.7807], ["Br", "4b", 0.3851, 0.2557, 0.5334]], "relaxed_in": "r²SCAN+U+rVV10 (U = 1.4 eV on Ti)", "starting_structure": "a calculated one from the Materials Cloud three-dimensional crystals database, as copied in the data set Massive Atomic Diversity"}, "values": {"gap_slope_with_pressure_meV_per_GPa": null, "gap_slope_with_log_volume_eV": null, "least_direct_gap_slope_with_log_volume_eV": null, "log_moment_slope_with_log_volume": null, "hydrostatic_bulk_modulus_GPa": null}, "ground_state": {"method": "r²SCAN+U+rVV10", "program": "dft", "energy_above_hull_meV_per_atom": 3, "band_gap_eV": 1.15, "magnetic_order": "antiferromagnetic", "kind_of_order_is_decided_in_this_method": false}, "notes_on_the_results": {"notes": ["Under pressure the structure rearranges, with atoms moving by up to 0.13 Å, so the numbers that follow may be far off, and don't count as results. With 2% less and more volume (steps of 0.02 in ln V), and the shape and atoms relaxed, in the same magnetic order, the pressure changes by +0.30 and −0.29 GPa, which is a bulk modulus of 14.9 GPa. Each 1% of volume changes a by 0.38%, b by 0.30% and c by 0.58%, and the angles too. The r²SCAN+U+rVV10 gap changes by +7 meV when squeezed and by −5 meV when stretched, so dE/d ln V is −0.31 eV and dE/dP is 21.1 meV per GPa. The least direct gap changes by +16 meV when squeezed and by −16 meV when stretched, so its dE/d ln V is −0.80 eV and its dE/dP is 53.9 meV per GPa. The integral of the spin density's size, which is 0.23 μB per atom, changes by −0.14% when squeezed and by +0.16% when stretched, so d ln m/d ln V is 0.07.", "Its elastic constants didn't settle whether the structure is mechanically stable, and these results are for it with its symmetry kept.", "The remaining notes are on the crystal's structure and ground state.", "The crystal's relaxation began in space group R-3m with 19 atoms in the primitive cell, and didn't keep that symmetry.", "The magnetic order is undecided, since the lowest states are too close to rank with confidence.", "The gap depends on the order: in r²SCAN+U+rVV10 and on the same k-points, another state, with a net moment of 2.0 μB per formula unit, has a gap that is 0.12 eV narrower."]}, "run_times": {"this_property": ["r²SCAN+U+rVV10 relaxation in a fixed cell, 9 runs (38 atoms, 32 k-points, spin-polarised): from 91 s (1 step) to 6.8 min (7 steps) on 16 vCPUs (AMD EPYC), summing to 30 min.", "r²SCAN+U+rVV10 single point with band energies, 3 runs (38 atoms, 32 k-points, bands at 10 k-points, spin-polarised): 49 to 83 s each on 16 vCPUs (AMD EPYC), summing to 3.1 min.", "Together these used 8.8 vCPU-hours."]}}